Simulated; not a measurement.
{"formula": "Mg2AgAu2", "space_group": "C2/m", "property": "plasma frequency and Fermi velocity", "method": {"name": "r²SCAN", "program": "The DFT code and BoltzTraP2 26.3.1", "known_error": "In our tests on 28 metals, its plasma frequencies missed the measured ones by 13% in the median and were mostly too high, most of all in the magnets Fe and FeSn, at 1.7 and 2.6 times the measured."}, "notes": ["BoltzTraP2 interpolated the bands from 688 irreducible k-points. The sums over the Fermi surface are at 300 K, without spin–orbit coupling. The plasma frequency is Drude's, unscreened. All electrons are taken to have one mean free path λ, which isn't calculated. Correlations that make electrons heavier are left out."], "values": {"plasma_frequency_eV": 7.58, "rms_fermi_velocity_1e5_m_per_s": 12.2, "resistivity_times_mean_free_path_1e-16_ohm_m2": 10.8, "lowest_plasma_frequency_eV": 6.88, "highest_plasma_frequency_eV": 8.12, "resistivity_times_mean_free_path_along_best_axis_1e-16_ohm_m2": 9.73, "resistivity_times_mean_free_path_along_worst_axis_1e-16_ohm_m2": 12.4}, "structure": {"cell": {"a": 7.717, "b": 4.747, "c": 5.252, "beta": 114.53}, "sites": [["Mg", "4i", 0.393, 0, 0.1967], ["Ag", "2a", 0, 0, 0], ["Au", "4i", 0.2087, 0, 0.6195]], "relaxed_in": "r²SCAN", "starting_structure": "a calculated one from the Alexandria database"}, "ground_state": {"method": "r²SCAN", "program": "dft", "energy_above_hull_meV_per_atom": 100, "magnetic_order": "none"}, "notes_on_the_results": {"notes": ["The plasma frequency is 8.12 eV along b, 7.69 at 2° from the normal to the bc plane and 6.88 at 2° from c, with a root mean square of 7.58. On their own k-mesh, these sums have 0.26 states per eV and atom at the Fermi level.", "The resistivity times λ is 9.73 × 10⁻¹⁶ Ω m² along b, 10.6 at 3° from the normal to the bc plane and 12.4 at 3° from c, with a harmonic mean of 10.8."]}, "run_times": {"this_property": ["r²SCAN single point with band energies, 2 runs (5 atoms, 567 k-points): 21 s (bands at 227 k-points) and 28 s (bands at 320 k-points) on 4 vCPUs (Intel Xeon).", "r²SCAN single point with band energies (5 atoms, 567 k-points, bands at 688 k-points): 7 s on 16 vCPUs (Intel Xeon).", "BoltzTraP2, band interpolation and Boltzmann transport, 2 runs (5 atoms, 3 bands): 6 s (227 irreducible k-points) and 6 s (688 irreducible k-points) on 4 vCPUs (AMD EPYC).", "Together these used 5.9 vCPU-minutes."]}}